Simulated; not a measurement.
{"formula": "CoTa4Te4", "space_group": "Pbam", "property": "magnetic moments under pressure", "method": {"name": "r²SCAN+rVV10, from cells of slightly less and more volume with the shape and atoms relaxed, at 0 K", "program": "dft", "known_error": "In our tests of r²SCAN on three strongly magnetic metals, the net moment's fall with pressure was within 12% of the measured one in two of them, but three times too small in YFe₂, and in 29 crystals whose d ln m/d ln V was 1 or more, another meta-GGA found no magnetic order in half, and typically differed by a factor of two in the rest."}, "notes": ["Its molecules, chains or layers are only weakly bound to one another, so the modulus, and any slope per GPa, is rough.", "The values leave out spin–orbit coupling."], "caution": "Some of these results are doubtful; see the notes after them.", "structure": {"cell": {"a": 10.619, "b": 18.423, "c": 4.759}, "sites": [["Co", "4e", 0, 0, 0.2496], ["Ta", "4g", 0.102, 0.109, 0], ["Ta", "4g", 0.1907, 0.9408, 0], ["Ta", "4h", 0.063, 0.8814, 0.5], ["Ta", "4h", 0.2075, 0.0352, 0.5], ["Te", "4g", 0.1057, 0.7939, 0], ["Te", "4g", 0.1425, 0.5628, 0], ["Te", "4h", 0.169, 0.3977, 0.5], ["Te", "4h", 0.1753, 0.1881, 0.5]], "relaxed_in": "r²SCAN+rVV10", "starting_structure": "a calculated one from the Materials Project"}, "values": {"log_moment_slope_with_log_volume": null, "hydrostatic_bulk_modulus_GPa": 22.4}, "ground_state": {"method": "r²SCAN+rVV10", "program": "dft", "energy_above_hull_meV_per_atom": 0, "magnetic_order": "antiferromagnetic", "kind_of_order_is_decided_in_this_method": false}, "notes_on_the_results": {"notes": ["With 2% less and more volume (steps of 0.02 in ln V), and the shape and atoms relaxed, in the same magnetic order, the pressure changes by +0.50 and −0.39 GPa, which is a bulk modulus of 22.4 GPa. Each 1% of volume changes a by 0.44%, b by 0.50% and c by 0.06%.", "The moments are too weak for a slope, at 0.044 μB per atom. From the squeezed cell to the stretched one, the integral of the spin density's size is 0.043, 0.044 and 0.046 μB per atom.", "Its elastic constants didn't settle whether the structure is mechanically stable, and these results are for it with its symmetry kept.", "The remaining notes are on the crystal's structure and ground state.", "The magnetic order is undecided, since the lowest states are too close to rank with confidence. DFT often gives a metal weak moments that the real one lacks, so this one's may not be real.", "The moments vanish in a run with spin–orbit coupling, so the magnetic order that is given may exist only without it."]}, "run_times": {"this_property": ["r²SCAN+rVV10 relaxation in a fixed cell, 2 runs (72 atoms, 60 k-points, spin-polarised): 13 min (1 step) and 27 min (4 steps) on 16 vCPUs (Intel Xeon).", "r²SCAN+rVV10 relaxation in a fixed cell, 4 runs (72 atoms, 60 k-points, spin-polarised): from 18 min (5 steps) to 26 min (4 steps) on 32 vCPUs (Intel Xeon), summing to 87 min.", "Together these used 57 vCPU-hours."]}}